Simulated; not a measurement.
{"material": "amorphous SiO₂/largely crystalline HfO₂ with an oxide layer of 75% In and 25% La", "family": "dipole layers between amorphous silica and largely crystalline hafnia", "design": {"dopant": "La", "codopant": "In", "share": 75}, "added_cations_1e14_per_cm2": {"In": 5.44, "La": 1.81}, "method": "Learned potentials made this structure. NEP89 quenched the two films, and PET-MAD relaxed them, and then, with every mass set to 25 u, melted the middle of the stack at 5000 K, held it at 3200 K for 4.5 ps, cooled it to 1400 K in 9 ps and then to 100 K, and relaxed it. r²SCAN at 500 eV (PAW, Γ point, dipole correction) then relaxed it for up to 12 steps, towards 0.12 eV/Å. Atoms tagged 0 stayed where the potentials put them, and those tagged 2 moved as one body. The undoped stacks' and crystalline oxides' values were calculated beforehand in the DFT code, with the same PAW files. A threshold shift is the vacuum step of a blank, which is the same stack with a layer of HfO₂, less this stack's.", "check_against_measurements": "This method missed its check: for six elements, differences between mean shifts were 0.32 V off, where 0.25 was allowed and predicting no change gives 0.44. That supports a large change's direction, and not its size. The other quantities are unchecked. No measured shift was compared for In.", "limits": "There is no silicon channel, gate metal or fixed charge, and the layer was put at the interface by hand. The potentials have no explicit long-range electrostatics. PET-MAD's energies favour large dipoles more than r²SCAN's do, so it probably exaggerates differences between layers. The slab's free faces can set its gap. The melt's height is fixed by an assumed volume for each oxide, which the added thickness mostly repeats.", "note": "This is one small glass. Its step scatters from glass to glass by 0.6 to 1.2 V, depending on the layer, so only the mean of many is a prediction. A state's shares are as the DFT code divides it among the atoms, and another division would give other shares.", "zero_of_the_shifts": "The blank only adds HfO₂ to HfO₂, which should shift nothing, yet its vacuum step lies 0.26 ± 0.05 V from that of the stack with no layer, for an unknown cause. So the zero of these shifts is unsure by about that much, and those from the blank were mostly more negative than the measured ones. This layer's mean shift is negative from the blank and positive from the stack with no layer, so the calculation doesn't show which way it moves a threshold.", "threshold_shift_of_all_cells_V": {"mean": -0.252, "standard_error": 0.069, "cells": 127, "mean_from_the_stack_with_no_layer": 0.016}, "r2SCAN": {"vacuum_step_hafnia_less_silica_eV": -0.436, "slab_gap_eV": 2.2, "highest_filled_state_shares": {"O": 0.95, "Si": 0.0, "Hf": 0.05, "La": 0.0, "In": 0.0}, "lowest_empty_state_shares": {"O": 0.51, "Si": 0.04, "Hf": 0.01, "La": 0.0, "In": 0.44}, "threshold_shift_V": -1.156, "largest_force_left_eV_per_angstrom": 0.111, "dopants": {"In": {"effective_coordination_number": 4.31, "oxygen_bond_angstrom": 2.106, "share_of_its_oxygens_on_Si": 0.52, "share_of_its_oxygens_on_Hf": 0.52}, "La": {"effective_coordination_number": 5.67, "oxygen_bond_angstrom": 2.426, "share_of_its_oxygens_on_Si": 0.36, "share_of_its_oxygens_on_Hf": 0.79}}, "Si_O_Si_bridges": 41, "oxygens_on_one_Si": 14, "O_O_bonds": 0}, "structure_from_the_learned_potentials": {"cell_angstrom": [10.5, 10.5, 29.0], "elements": "O O O Si O Si O Si O O O Si Si O Si O Si O O Si O O O Si Si O O O Si Si O Si O Si O Si O Si O Si O O Si O Si O O O O Si O O O O O O O O O O Si O Si O Si O O O O O Si O O O O O Hf O Hf Hf Hf Hf O O O O Hf O O Hf O O Hf O O Hf O O Hf O O O Hf O O O O Hf O Hf Hf O O O Hf O Hf O Hf O Hf O O Hf O O O O O O O O O O Hf Hf O Hf O Hf O O Hf O La O La O O In O In O In O O O O O In O O In In", "tags": "00010110010111000001011011011100011010101001101101001010110000110101000111112111221121212222221222112111212122122211121211122221211211212212211211111111111111111111", "positions_angstrom": [[5.747, 2.725, 7.601], [1.735, 3.892, 5.632], [0.318, 4.396, 7.779], [6.373, 2.925, 9.07], [6.294, 5.914, 7.461], [3.912, 4.439, 10.431], [2.64, 4.331, 9.406], [0.259, 4.372, 6.151], [9.318, 0.576, 5.371], [6.144, 6.831, 12.156], [5.131, 6.697, 5.365], [1.32, 8.319, 12.004], [1.138, 4.906, 9.109], [10.073, 9.258, 15.591], [8.843, 1.992, 6.031], [10.344, 5.91, 5.748], [7.461, 5.685, 8.563], [9.013, 8.357, 6.01], [1.593, 8.544, 7.735], [8.347, 1.563, 10.792], [6.5, 4.325, 5.41], [8.531, 3.09, 11.286], [2.643, 9.15, 12.305], [5.953, 2.95, 6.012], [1.52, 8.031, 9.256], [5.484, 8.481, 9.947], [3.918, 0.04, 8.597], [0.344, 4.653, 10.51], [0.506, 5.406, 11.942], [4.215, 8.921, 8.964], [9.634, 3.344, 5.541], [9.035, 6.769, 6.212], [1.346, 0.962, 8.403], [7.112, 6.704, 16.069], [4.436, 7.054, 14.229], [6.416, 5.857, 5.832], [0.631, 8.603, 10.512], [2.049, 9.017, 6.252], [7.06, 1.626, 9.727], [10.226, 0.905, 8.434], [7.152, 6.368, 10.008], [4.352, 7.884, 7.704], [3.193, 3.701, 6.36], [1.22, 6.493, 8.983], [5.713, 6.996, 10.58], [0.735, 9.336, 5.395], [2.991, 8.353, 9.823], [4.513, 5.971, 10.287], [9.304, 1.963, 7.6], [5.821, 7.576, 13.607], [8.743, 6.346, 7.785], [9.842, 10.011, 7.707], [6.897, 5.113, 16.18], [4.4, 3.028, 5.447], [8.127, 0.577, 12.04], [3.531, 5.275, 6.841], [5.162, 3.479, 10.0], [3.509, 4.084, 11.933], [7.236, 1.981, 5.696], [2.794, 10.474, 6.36], [9.833, 9.723, 6.107], [7.792, 6.409, 5.257], [0.658, 8.276, 14.852], [7.739, 2.856, 17.568], [3.943, 6.858, 6.468], [9.678, 1.055, 9.948], [7.516, 4.09, 8.88], [1.53, 6.669, 11.977], [2.828, 7.73, 5.654], [3.059, 2.506, 7.483], [2.815, 0.906, 7.712], [0.522, 6.706, 15.12], [0.5, 8.144, 17.918], [0.306, 5.354, 18.374], [8.478, 7.203, 16.75], [2.191, 0.414, 19.555], [0.37, 5.707, 23.312], [3.495, 1.346, 14.026], [7.207, 7.128, 19.658], [0.419, 1.566, 19.626], [2.121, 8.372, 22.208], [7.369, 5.708, 23.312], [3.574, 2.881, 17.886], [2.308, 5.697, 19.863], [7.37, 6.96, 21.729], [4.826, 0.618, 18.169], [9.119, 8.371, 22.211], [5.389, 2.911, 20.069], [7.367, 4.236, 21.925], [5.616, 3.12, 22.215], [0.368, 9.486, 21.925], [9.118, 4.56, 23.74], [7.37, 0.456, 23.318], [7.367, 1.71, 21.737], [2.072, 8.256, 20.021], [0.369, 0.455, 23.319], [5.624, 9.808, 23.74], [2.119, 4.558, 23.742], [7.645, 3.056, 15.563], [2.128, 2.947, 20.05], [7.372, 9.489, 21.921], [5.798, 7.488, 16.709], [3.869, 7.057, 19.542], [5.488, 5.915, 19.415], [5.614, 1.752, 23.691], [2.225, 8.606, 15.268], [2.117, 7.0, 23.68], [9.213, 4.013, 18.298], [5.619, 7.003, 23.682], [3.868, 5.708, 23.311], [3.862, 1.588, 16.112], [3.866, 4.235, 21.922], [9.117, 9.807, 23.743], [9.12, 1.75, 23.691], [2.1, 4.327, 18.415], [9.197, 7.807, 20.02], [1.895, 9.61, 18.07], [2.116, 1.748, 23.693], [0.517, 6.958, 19.606], [5.616, 4.562, 23.737], [3.891, 1.707, 19.604], [5.466, 8.268, 20.134], [9.602, 3.935, 16.15], [2.117, 3.118, 22.217], [0.369, 6.959, 21.727], [3.869, 6.96, 21.727], [2.121, 9.806, 23.738], [7.973, 5.386, 18.953], [9.121, 7.001, 23.684], [10.237, 0.087, 18.41], [9.056, 1.571, 15.09], [0.369, 1.708, 21.735], [2.178, 3.025, 15.497], [3.648, 8.473, 17.897], [9.117, 3.12, 22.216], [9.072, 9.054, 17.461], [3.866, 1.709, 21.735], [5.622, 8.372, 22.208], [2.005, 0.578, 16.686], [3.871, 0.455, 23.318], [3.874, 9.488, 21.924], [4.618, 10.168, 15.766], [5.793, 9.542, 17.342], [0.369, 4.235, 21.925], [5.764, 4.099, 18.091], [9.534, 5.986, 12.395], [8.262, 10.044, 14.003], [0.827, 4.325, 13.142], [7.352, 8.87, 18.564], [9.83, 5.211, 14.552], [8.002, 4.267, 13.932], [0.402, 1.969, 16.043], [5.663, 2.539, 15.773], [3.624, 7.185, 16.119], [0.28, 8.656, 13.256], [7.503, 9.966, 16.334], [9.413, 2.927, 20.001], [7.174, 7.207, 14.478], [5.803, 9.173, 13.393], [3.754, 9.752, 13.871], [0.586, 2.79, 17.994], [3.393, 5.688, 17.515], [2.595, 3.16, 13.463], [7.88, 4.828, 11.959]]}, "structure_after_r2SCAN": {"cell_angstrom": [10.5, 10.5, 29.0], "elements": "O O O Si O Si O Si O O O Si Si O Si O Si O O Si O O O Si Si O O O Si Si O Si O Si O Si O Si O Si O O Si O Si O O O O Si O O O O O O O O O O Si O Si O Si O O O O O Si O O O O O Hf O Hf Hf Hf Hf O O O O Hf O O Hf O O Hf O O Hf O O Hf O O O Hf O O O O Hf O Hf Hf O O O Hf O Hf O Hf O Hf O O Hf O O O O O O O O O O Hf Hf O Hf O Hf O O Hf O La O La O O In O In O In O O O O O In O O In In", "tags": "00010110010111000001011011011100011010101001101101001010110000110101000111112111221121212222221222112111212122122211121211122221211211212212211211111111111111111111", "positions_angstrom": [[5.747, 2.725, 7.601], [1.735, 3.892, 5.632], [0.318, 4.396, 7.779], [6.348, 2.942, 9.073], [6.294, 5.914, 7.461], [3.87, 4.482, 10.414], [2.602, 4.295, 9.396], [0.259, 4.372, 6.151], [9.318, 0.576, 5.371], [5.896, 7.012, 12.135], [5.131, 6.697, 5.365], [1.031, 8.472, 11.943], [1.124, 4.921, 9.107], [9.623, 9.497, 15.456], [8.843, 1.992, 6.031], [10.344, 5.91, 5.748], [7.461, 5.685, 8.563], [9.013, 8.357, 6.01], [1.593, 8.544, 7.735], [8.318, 1.543, 10.745], [6.5, 4.325, 5.41], [8.527, 3.046, 11.288], [2.315, 9.36, 12.213], [5.953, 2.95, 6.012], [1.507, 8.045, 9.254], [5.491, 8.515, 9.88], [3.918, 0.04, 8.597], [0.265, 4.734, 10.469], [0.29, 5.559, 11.872], [4.192, 8.932, 8.954], [9.634, 3.344, 5.541], [9.035, 6.769, 6.212], [1.346, 0.962, 8.403], [6.703, 7.03, 16.023], [4.106, 7.286, 14.154], [6.416, 5.857, 5.832], [0.499, 8.661, 10.373], [2.049, 9.017, 6.252], [7.04, 1.636, 9.677], [10.226, 0.905, 8.434], [7.079, 6.322, 10.034], [4.352, 7.884, 7.704], [3.193, 3.701, 6.36], [1.278, 6.497, 8.962], [5.632, 7.043, 10.546], [0.735, 9.336, 5.395], [2.97, 8.389, 9.836], [4.462, 6.002, 10.186], [9.304, 1.963, 7.6], [5.472, 7.825, 13.513], [8.743, 6.346, 7.785], [9.842, 10.011, 7.707], [6.504, 5.434, 16.025], [4.4, 3.028, 5.447], [8.006, 0.514, 11.913], [3.531, 5.275, 6.841], [5.157, 3.528, 10.018], [3.444, 4.203, 11.918], [7.236, 1.981, 5.696], [2.794, 10.474, 6.36], [9.833, 9.723, 6.107], [7.792, 6.409, 5.257], [0.23, 8.516, 14.748], [7.243, 3.207, 17.437], [3.943, 6.858, 6.468], [9.676, 1.057, 9.936], [7.516, 4.09, 8.88], [1.297, 6.828, 11.953], [2.828, 7.73, 5.654], [3.059, 2.506, 7.483], [2.815, 0.906, 7.712], [0.069, 6.952, 15.052], [0.044, 8.487, 17.786], [-0.193, 5.7, 18.243], [8.019, 7.525, 16.794], [1.694, 0.794, 19.439], [-0.14, 6.11, 23.159], [3.089, 1.57, 13.951], [6.713, 7.481, 19.513], [-0.069, 1.94, 19.494], [1.61, 8.774, 22.055], [6.858, 6.111, 23.159], [3.098, 3.225, 17.763], [1.805, 6.058, 19.712], [6.86, 7.363, 21.576], [4.29, 0.953, 18.034], [8.609, 8.774, 22.058], [4.889, 3.28, 19.912], [6.857, 4.639, 21.772], [5.106, 3.523, 22.061], [-0.142, 9.889, 21.772], [8.607, 4.963, 23.587], [6.86, 0.858, 23.165], [6.857, 2.112, 21.584], [1.578, 8.627, 19.876], [-0.141, 0.857, 23.166], [5.113, 10.211, 23.587], [1.609, 4.961, 23.589], [7.166, 3.359, 15.447], [1.626, 3.33, 19.906], [6.861, 9.892, 21.768], [5.373, 7.764, 16.696], [3.38, 7.405, 19.419], [4.992, 6.262, 19.359], [5.104, 2.155, 23.538], [1.797, 8.857, 15.126], [1.607, 7.403, 23.527], [8.712, 4.374, 18.159], [5.108, 7.406, 23.529], [3.357, 6.11, 23.157], [3.422, 1.858, 16.048], [3.355, 4.637, 21.769], [8.607, 10.209, 23.59], [8.61, 2.153, 23.538], [1.604, 4.682, 18.267], [8.709, 8.169, 19.84], [1.419, 9.948, 17.99], [1.606, 2.151, 23.54], [0.027, 7.31, 19.459], [5.106, 4.965, 23.583], [3.387, 2.084, 19.473], [4.955, 8.668, 19.943], [9.148, 4.234, 16.013], [1.606, 3.52, 22.064], [-0.142, 7.362, 21.574], [3.359, 7.363, 21.574], [1.611, 10.208, 23.585], [7.454, 5.716, 18.834], [8.611, 7.404, 23.531], [9.771, 0.429, 18.303], [8.566, 1.86, 15.007], [-0.142, 2.11, 21.582], [1.806, 3.303, 15.413], [3.176, 8.806, 17.763], [8.607, 3.522, 22.063], [8.597, 9.407, 17.408], [3.356, 2.111, 21.582], [5.111, 8.774, 22.055], [1.532, 0.875, 16.559], [3.361, 0.858, 23.165], [3.363, 9.89, 21.771], [4.199, 10.424, 15.676], [5.299, 9.836, 17.328], [-0.141, 4.637, 21.772], [5.261, 4.483, 17.959], [9.277, 6.093, 12.195], [7.8, 10.255, 13.986], [0.561, 4.522, 13.104], [6.89, 9.288, 18.515], [9.425, 5.46, 14.399], [7.589, 4.525, 13.759], [-0.036, 2.298, 15.903], [5.186, 2.86, 15.645], [3.208, 7.501, 16.004], [-0.074, 8.81, 13.122], [7.022, 10.253, 16.271], [8.921, 3.302, 19.85], [6.813, 7.594, 14.459], [5.404, 9.412, 13.234], [3.385, 10.003, 13.781], [0.111, 3.129, 17.848], [2.951, 6.001, 17.39], [2.33, 3.416, 13.409], [7.728, 4.796, 11.757]]}, "run_times": ["melt and quench of 2 cells with the learned potential PET-MAD, 64 runs (164 atoms): 2,007 to 5,425 s each on 4 vCPUs (AMD EPYC, Intel Xeon).", "r²SCAN relaxation, 127 runs (164 atoms): 134 to 1,088 s each on 16 vCPUs (AMD EPYC, Intel Xeon).", "HSE06 single point, 4 runs (164 atoms): 428 to 749 s each on 16 vCPUs (AMD EPYC)."]}